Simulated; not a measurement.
{"formula": "SrPtAuAl5", "space_group": "Imm2", "property": "surface energy and work function", "of": {"face": "(0 1 1)", "terminations": ["half a plane of Sr, with Al at 0.93 Å and Au at 1.52 Å beneath it as cut", "half a plane of Sr, with Al at 0.97 Å and Pt at 1.56 Å beneath it as cut"]}, "method": {"name": "r²SCAN on a slab", "program": "dft", "known_error": "In our r²SCAN tests, work functions were 0.2 eV too low on average and up to 0.7 (37 faces of 16 crystals), and five elements' mean surface energies within 21% of measurement; compounds' are untested."}, "notes": ["The surface stress is rough: in our test on one face of a metal, it went from 0.8 to 1.9 N/m with the mesh and the thickness.", "The cut leaves half of one plane on each side, and a face that ends in a whole plane can have very different values.", "The cut breaks 27.1 Sr–Al (3.43 to 3.78 Å), 7.7 Al–Al (2.99 Å), 3.9 Au–Al (2.56 Å), 3.9 Pt–Al (2.53 Å), 3.9 Sr–Au (3.29 Å) and 3.9 Sr–Pt (3.34 Å) bonds per nm², for the two new faces together.", "The slab's two sides differ, so its energy and stress are their means, and any pair of numbers is in the order of the terminations.", "The slab is bare and stoichiometric. A learned potential (PET-OMat) chose its cut and starting positions, from which r²SCAN relaxed it, with its middle held. A reconstruction may have been missed, and no other thickness was tried.", "The values leave out spin–orbit coupling."], "structure": {"cell": {"a": 4.139, "b": 7.418, "c": 10.032}, "sites": [["Sr", "2a", 0, 0, 0], ["Pt", "2b", 0, 0.5, 0.239], ["Au", "2b", 0, 0.5, 0.755], ["Al", "2b", 0, 0.5, 0.0004], ["Al", "4d", 0, 0.1823, 0.6552], ["Al", "4d", 0, 0.1929, 0.3492]], "relaxed_in": "r²SCAN", "starting_structure": "a calculated one from the Open Quantum Materials Database", "slab": {"atoms": 48, "thickness_A": 17.9, "surface_cell": {"a": 6.57, "b": 8.28, "gamma": 108.4}}}, "values": {"mean_surface_energy_J_per_m2": 1.33, "work_function_eV": [2.96, 2.87], "mean_tensile_surface_stress_averaged_over_directions_N_per_m": 1.3, "outer_atoms_move_out_from_slab_middle_A": [{"Sr": -0.2}, {"Sr": -0.17}]}, "ground_state": {"method": "r²SCAN", "program": "dft", "energy_above_hull_meV_per_atom": 13, "magnetic_order": "none"}, "notes_on_the_results": {"notes": ["Another cut of this face gives 1.36 J/m², as the mean of its two sides."]}, "run_times": {"this_property": ["The learned potential PET-OMat, first guess at the structure, which DFT may not use (8 atoms): 10 s on 4 vCPUs (AMD EPYC).", "The learned potential PET-OMat, screening and relaxations of candidate slabs, 3 runs (at most 112 atoms): from 24 s (1 face) to 4.3 min (13 faces) on 16 vCPUs, summing to 5.7 min.", "r²SCAN relaxation in a fixed cell, 4 runs (cell with vacuum): from 64 s (32 atoms, 25 k-points, 6 steps) to 3.2 min (48 atoms, 30 k-points, 5 steps) on 16 vCPUs (Intel Xeon), summing to 7.1 min.", "r²SCAN single point, 8 runs: from 31 s (8 atoms, 1,536 k-points) to 3.6 min (48 atoms, 63 k-points, cell with vacuum) on 16 vCPUs (Intel Xeon), summing to 11 min.", "Together these used 6.4 vCPU-hours.", "These runs were for 4 cuts of its faces together."]}}